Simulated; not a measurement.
{"series": "Ru(CH2CHCHCH)* → Ru* + CH2CHCHCH*, on the clean faces of conductors", "what_changes": "the face", "about": "These values are gathered from the members' own records, and the series may have further members that aren't given here. A pair of members is compared in the methods that have both. The methods disagree on it if two put it in opposite orders, each by more than any stated margin, and it's otherwise too close to tell if one is within that margin. Signs are counted likewise. A percentage is null where the mean size is within the margin. Agreement between methods doesn't show that they're right.", "quantities": [{"quantity": "the reaction's energy, in eV", "methods_and_checks": ["Plane-wave PAW DFT. rev-vdW-DF2 made the structures and vibrations, from starts that learned potentials proposed, and r²SCAN+rVV10, optB88-vdW and RPBE are single points on those structures. optB88-vdW is close kin to rev-vdW-DF2, so their agreement shows little, and RPBE has no dispersion, so it binds large fragments too weakly. A star marks what is adsorbed. Each fragment is alone in its cell on a clean face, where a film that grows is crowded and rough. Energies are electronic, with no zero-point energy unless they say so. Against 9 binding energies of H, O and small molecules on Ru, Rh and Ir, derived from measurements, the mean absolute error was 0.33 eV (29% of the mean size) in rev-vdW-DF2, 0.49 (43%) in r²SCAN+rVV10, 0.33 (29%) in optB88-vdW and 0.29 (25%) in RPBE. In rev-vdW-DF2, all of them were too strong. RPBE's error is mostly that of NH₃ and two alkanes, which it binds too weakly or not at all. In rev-vdW-DF2, 7 differences between them of over 0.2 eV (0.61 on average) were 25% off, and 100% had the right sign. So rev-vdW-DF2 missed our pass mark (0.2 eV and 25%, with differences under 50% off and 85% right in sign). Trends between faces are barely tested. No measured case had a halogen, a precursor or a large ligand, or was on Mo or a compound. In all 26 whole reactions that were checked against tabulated enthalpies (of metal halides, carbonyls and RuO₄), all four methods put the way from the gaseous precursor to the film too far uphill, by a mean 1.6 to 1.9 eV a molecule (47% to 57% of the mean size). Their spread doesn't show this error, and how it's shared among the steps is unknown."], "members": [{"member": "Ru(0001)", "rev-vdW-DF2": -0.21, "r²SCAN+rVV10": -0.22, "optB88-vdW": -0.19, "RPBE": -0.04}, {"member": "Ru(10-11)", "rev-vdW-DF2": -0.13, "r²SCAN+rVV10": -0.1, "optB88-vdW": -0.13, "RPBE": 0.06}, {"member": "Ru(10-15)", "rev-vdW-DF2": 0.41, "r²SCAN+rVV10": 0.42, "optB88-vdW": 0.52, "RPBE": 0.69}], "agreement": {"margin": 0.05, "all methods but RPBE": {"on_each_member's_sign": {"agree": 3, "disagree": 0}, "on_each_pair's_order": {"agree": 3, "disagree": 0}}, "all methods": {"on_each_member's_sign": {"agree": 1, "disagree": 1, "too_close_to_tell": 1}, "on_each_pair's_order": {"agree": 3, "disagree": 0}}, "r²SCAN+rVV10 against rev-vdW-DF2": {"on_each_member's_sign": {"agree": 3, "disagree": 0}, "on_each_pair's_order": {"agree": 3, "disagree": 0}, "mean_difference": 0.01, "mean_absolute_difference_as_percent_of_the_mean_size": 6.7, "mean_absolute_difference_in_changes_between_members_as_percent_of_their_mean_size": 6.5}, "optB88-vdW against rev-vdW-DF2": {"on_each_member's_sign": {"agree": 3, "disagree": 0}, "on_each_pair's_order": {"agree": 3, "disagree": 0}, "mean_difference": 0.0433, "mean_absolute_difference_as_percent_of_the_mean_size": 17.3, "mean_absolute_difference_in_changes_between_members_as_percent_of_their_mean_size": 17.7}, "RPBE against rev-vdW-DF2": {"on_each_member's_sign": {"agree": 1, "disagree": 1, "too_close_to_tell": 1}, "on_each_pair's_order": {"agree": 3, "disagree": 0}, "mean_difference": 0.213, "mean_absolute_difference_as_percent_of_the_mean_size": 85.3, "mean_absolute_difference_in_changes_between_members_as_percent_of_their_mean_size": 17.7}}}, {"quantity": "the barrier, as the rise from the reactants to the highest of them, the top and the products, in eV", "methods_and_checks": ["Plane-wave PAW DFT. rev-vdW-DF2 made the structures and vibrations, from starts that learned potentials proposed, and r²SCAN+rVV10, optB88-vdW and RPBE are single points on those structures. optB88-vdW is close kin to rev-vdW-DF2, so their agreement shows little, and RPBE has no dispersion, so it binds large fragments too weakly. A star marks what is adsorbed. Each fragment is alone in its cell on a clean face, where a film that grows is crowded and rough. Energies are electronic, with no zero-point energy unless they say so. Against 15 barriers of small molecules on Ru, Rh, Ir and NiAl, derived from measurements (three are those of functionals that match molecular beams, one of them RPBE), the mean absolute error was 0.41 eV (46% of the mean size) in rev-vdW-DF2, 0.50 (55%) in r²SCAN+rVV10, 0.35 (39%) in optB88-vdW and 0.16 (18%) in RPBE. On average rev-vdW-DF2 put the 7 from the gas 0.56 eV (77%) too low, the 5 splittings on the surface 0.29 eV (31%) too low and the 3 recombinations 0.28 eV (22%) too high. In rev-vdW-DF2, 29 differences between them of over 0.2 eV (0.87 on average) were 58% off, and 86% had the right sign. So rev-vdW-DF2 missed our pass mark (0.2 eV and 25%, with differences under 50% off and 85% right in sign). RPBE met it. Trends between faces are barely tested. No measured case had a halogen, a precursor or a large ligand, or was on Mo or a silicide. In all 26 whole reactions that were checked against tabulated enthalpies (of metal halides, carbonyls and RuO₄), all four methods put the way from the gaseous precursor to the film too far uphill, by a mean 1.6 to 1.9 eV a molecule (47% to 57% of the mean size). Their spread doesn't show this error, and how it's shared among the steps is unknown."], "members": [{"member": "Ru(0001)", "r²SCAN+rVV10": 0.6, "optB88-vdW": 0.6, "RPBE": 0.82}, {"member": "Ru(10-11)", "rev-vdW-DF2": 0.71, "r²SCAN+rVV10": 0.78, "optB88-vdW": 0.72, "RPBE": 0.94}, {"member": "Ru(10-15)", "rev-vdW-DF2": 0.47, "optB88-vdW": 0.52, "RPBE": 0.69}]}]}